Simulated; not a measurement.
{"series": "Wet etching by H₃PO₄, with 3 further water molecules: Si(OH)₃ bound to a precursor's leftover group", "what_changes": "the group that leaves", "about": "These values are gathered from the members' own records, and the series may have further members that aren't given here. A pair of members is compared in the methods that have both. The methods disagree on it if two put it in opposite orders, each by more than any stated margin, and it's otherwise too close to tell if one is within that margin. Signs are counted likewise. A percentage is null where the mean size is within the margin. Agreement between methods doesn't show that they're right.", "quantities": [{"quantity": "the free-energy barrier at 25 °C, in kJ/mol, as the largest rise from the separate reactants, their complex or an intermediate", "methods_and_checks": ["Each cluster is a free molecule, whose name gives the bond that breaks after a dash, or as atoms 1 and 2 of its SMILES, and one step's rate isn't a film's etch rate. The functionals' values are def2-TZVPD single points by PySCF 2.15.1, in SMD water unless another continuum is named, on B3LYP-D4's structures, which a learned potential proposed, and with B3LYP-D4's vibrations. Any CCSD(T) is Psi4 1.11's DLPNO, with MP2's correction to the basis limit and ωB97M-V's solvation. The separate reactants are the cluster alone, and the etchant with its waters, each at 1 mol/L but for water, which is pure. Every method's barrier is along the path whose top is the lowest found by ωB97M-V, though it may start from a minimum beside that path, and every method's highest free energy is on that same path, which needn't be the lowest by the other methods. These calculations missed their check against measurements. ωB97M-V's barriers are 13 kJ/mol (17%) off on average for molecules in water, and order 49 of 53 clearly different pairs rightly, but its differences are about as far off as the measured ones are large. Against films' etch rates it's 27 kJ/mol (30%) off for Si, Ge and their compounds, and 44 (54%) too low for metals' oxides. It orders only 24 of 35 clear pairs of films rightly, and wrongly makes nitride faster than silica in dilute HF, and Ge slower than Si in H₂O₂."], "members": [{"member": "Si(OH)₃–OH", "note": "Associative.", "ωB97M-V": 62.3, "PBE0-D3(BJ)": 56.8, "r²SCAN-D4": 52.1, "LC-ωPBE-D3(BJ)": 59.8, "CCSD(T)": 68.3, "ωB97M-V in C-PCM": 61.5}, {"member": "Si(OH)₃–OCH₃", "note": "Associative.", "ωB97M-V": 66.8, "PBE0-D3(BJ)": 62.5, "r²SCAN-D4": 55.0, "LC-ωPBE-D3(BJ)": 63.3, "ωB97M-V in C-PCM": 63.4}, {"member": "Si(OH)₃–OC₂H₅", "note": "Associative.", "ωB97M-V": 63.7, "PBE0-D3(BJ)": 56.4, "r²SCAN-D4": 50.9, "LC-ωPBE-D3(BJ)": 59.3, "ωB97M-V in C-PCM": 62.0}, {"member": "Si(OH)₃–OC(O)CH₃", "note": "Associative.", "ωB97M-V": 36.6, "PBE0-D3(BJ)": 33.6, "r²SCAN-D4": 29.1, "LC-ωPBE-D3(BJ)": 39.5, "ωB97M-V in C-PCM": 29.1}], "agreement": {"margin": 4.0, "all methods": {"on_each_member's_sign": {"agree": 4, "disagree": 0}, "on_each_pair's_order": {"agree": 3, "disagree": 0, "too_close_to_tell": 3}}, "PBE0-D3(BJ) against ωB97M-V": {"on_each_member's_sign": {"agree": 4, "disagree": 0}, "on_each_pair's_order": {"agree": 4, "disagree": 0, "too_close_to_tell": 2}, "mean_difference": -5.03, "mean_absolute_difference_as_percent_of_the_mean_size": 8.8, "mean_absolute_difference_in_changes_between_members_as_percent_of_their_mean_size": 15.3}, "r²SCAN-D4 against ωB97M-V": {"on_each_member's_sign": {"agree": 4, "disagree": 0}, "on_each_pair's_order": {"agree": 3, "disagree": 0, "too_close_to_tell": 3}, "mean_difference": -10.6, "mean_absolute_difference_as_percent_of_the_mean_size": 18.4, "mean_absolute_difference_in_changes_between_members_as_percent_of_their_mean_size": 19.0}, "LC-ωPBE-D3(BJ) against ωB97M-V": {"on_each_member's_sign": {"agree": 4, "disagree": 0}, "on_each_pair's_order": {"agree": 3, "disagree": 0, "too_close_to_tell": 3}, "mean_difference": -1.88, "mean_absolute_difference_as_percent_of_the_mean_size": 5.8, "mean_absolute_difference_in_changes_between_members_as_percent_of_their_mean_size": 24.9}, "ωB97M-V in C-PCM against ωB97M-V": {"on_each_member's_sign": {"agree": 4, "disagree": 0}, "on_each_pair's_order": {"agree": 3, "disagree": 0, "too_close_to_tell": 3}, "mean_difference": -3.35, "mean_absolute_difference_as_percent_of_the_mean_size": 5.8, "mean_absolute_difference_in_changes_between_members_as_percent_of_their_mean_size": 23.7}}}, {"quantity": "the path's highest free energy above the separate reactants at 25 °C, in kJ/mol", "methods_and_checks": ["Each cluster is a free molecule, whose name gives the bond that breaks after a dash, or as atoms 1 and 2 of its SMILES, and one step's rate isn't a film's etch rate. The functionals' values are def2-TZVPD single points by PySCF 2.15.1, in SMD water unless another continuum is named, on B3LYP-D4's structures, which a learned potential proposed, and with B3LYP-D4's vibrations. Any CCSD(T) is Psi4 1.11's DLPNO, with MP2's correction to the basis limit and ωB97M-V's solvation. The separate reactants are the cluster alone, and the etchant with its waters, each at 1 mol/L but for water, which is pure. Every method's barrier is along the path whose top is the lowest found by ωB97M-V, though it may start from a minimum beside that path, and every method's highest free energy is on that same path, which needn't be the lowest by the other methods. These calculations missed their check against measurements. ωB97M-V's barriers are 13 kJ/mol (17%) off on average for molecules in water, and order 49 of 53 clearly different pairs rightly, but its differences are about as far off as the measured ones are large. Against films' etch rates it's 27 kJ/mol (30%) off for Si, Ge and their compounds, and 44 (54%) too low for metals' oxides. It orders only 24 of 35 clear pairs of films rightly, and wrongly makes nitride faster than silica in dilute HF, and Ge slower than Si in H₂O₂."], "members": [{"member": "Si(OH)₃–OH", "ωB97M-V": 62.3, "PBE0-D3(BJ)": 56.8, "r²SCAN-D4": 52.1, "LC-ωPBE-D3(BJ)": 59.8, "CCSD(T)": 68.3, "ωB97M-V in C-PCM": 61.5}, {"member": "Si(OH)₃–OCH₃", "ωB97M-V": 66.8, "PBE0-D3(BJ)": 62.5, "r²SCAN-D4": 54.6, "LC-ωPBE-D3(BJ)": 63.3, "ωB97M-V in C-PCM": 63.4}, {"member": "Si(OH)₃–OC₂H₅", "ωB97M-V": 63.7, "PBE0-D3(BJ)": 56.4, "r²SCAN-D4": 50.9, "LC-ωPBE-D3(BJ)": 59.3, "ωB97M-V in C-PCM": 62.0}, {"member": "Si(OH)₃–OC(O)CH₃", "ωB97M-V": 36.6, "PBE0-D3(BJ)": 33.6, "r²SCAN-D4": 29.1, "LC-ωPBE-D3(BJ)": 39.5, "ωB97M-V in C-PCM": 29.1}], "agreement": {"margin": 4.0, "all methods": {"on_each_member's_sign": {"agree": 4, "disagree": 0}, "on_each_pair's_order": {"agree": 3, "disagree": 0, "too_close_to_tell": 3}}, "PBE0-D3(BJ) against ωB97M-V": {"on_each_member's_sign": {"agree": 4, "disagree": 0}, "on_each_pair's_order": {"agree": 4, "disagree": 0, "too_close_to_tell": 2}, "mean_difference": -5.03, "mean_absolute_difference_as_percent_of_the_mean_size": 8.8, "mean_absolute_difference_in_changes_between_members_as_percent_of_their_mean_size": 15.3}, "r²SCAN-D4 against ωB97M-V": {"on_each_member's_sign": {"agree": 4, "disagree": 0}, "on_each_pair's_order": {"agree": 3, "disagree": 0, "too_close_to_tell": 3}, "mean_difference": -10.7, "mean_absolute_difference_as_percent_of_the_mean_size": 18.6, "mean_absolute_difference_in_changes_between_members_as_percent_of_their_mean_size": 19.5}, "LC-ωPBE-D3(BJ) against ωB97M-V": {"on_each_member's_sign": {"agree": 4, "disagree": 0}, "on_each_pair's_order": {"agree": 3, "disagree": 0, "too_close_to_tell": 3}, "mean_difference": -1.88, "mean_absolute_difference_as_percent_of_the_mean_size": 5.8, "mean_absolute_difference_in_changes_between_members_as_percent_of_their_mean_size": 24.9}, "ωB97M-V in C-PCM against ωB97M-V": {"on_each_member's_sign": {"agree": 4, "disagree": 0}, "on_each_pair's_order": {"agree": 3, "disagree": 0, "too_close_to_tell": 3}, "mean_difference": -3.35, "mean_absolute_difference_as_percent_of_the_mean_size": 5.8, "mean_absolute_difference_in_changes_between_members_as_percent_of_their_mean_size": 23.7}}}, {"quantity": "the free energy of the whole reaction with the neutral reagent, between separate molecules with no explicit water at 25 °C, in kJ/mol", "methods_and_checks": ["Each cluster is a free molecule, whose name gives the bond that breaks after a dash, or as atoms 1 and 2 of its SMILES, and one step's rate isn't a film's etch rate. The functionals' values are def2-TZVPD single points by PySCF 2.15.1, in SMD water unless another continuum is named, on B3LYP-D4's structures, which a learned potential proposed, and with B3LYP-D4's vibrations. Any CCSD(T) is Psi4 1.11's DLPNO, with MP2's correction to the basis limit and ωB97M-V's solvation. The separate reactants are the cluster alone, and the etchant with its waters, each at 1 mol/L but for water, which is pure.", "Against eight measured equilibria, ωB97M-V's net reactions are 28 kJ/mol (109%) too favourable for the four in which HF replaces a borate's OH, and 6 (47%) off on average for the rest."], "members": [{"member": "Si(OH)₃–OH", "ωB97M-V": 7.4, "PBE0-D3(BJ)": 7.0, "r²SCAN-D4": 8.4, "LC-ωPBE-D3(BJ)": 5.6, "CCSD(T)": 5.8, "ωB97M-V in C-PCM": 5.6}, {"member": "Si(OH)₃–OCH₃", "ωB97M-V": -1.9, "PBE0-D3(BJ)": -3.3, "r²SCAN-D4": -2.0, "LC-ωPBE-D3(BJ)": -3.7, "CCSD(T)": -2.7, "ωB97M-V in C-PCM": -3.7}, {"member": "Si(OH)₃–OC₂H₅", "ωB97M-V": -2.0, "PBE0-D3(BJ)": -3.3, "r²SCAN-D4": -2.0, "LC-ωPBE-D3(BJ)": -3.3, "CCSD(T)": -2.9, "ωB97M-V in C-PCM": -3.9}, {"member": "Si(OH)₃–OC(O)CH₃", "ωB97M-V": -15.9, "PBE0-D3(BJ)": -17.9, "r²SCAN-D4": -16.3, "LC-ωPBE-D3(BJ)": -18.5, "CCSD(T)": -16.8, "ωB97M-V in C-PCM": -17.7}], "agreement": {"margin": 4.0, "all methods": {"on_each_member's_sign": {"agree": 2, "disagree": 0, "too_close_to_tell": 2}, "on_each_pair's_order": {"agree": 5, "disagree": 0, "too_close_to_tell": 1}}, "PBE0-D3(BJ) against ωB97M-V": {"on_each_member's_sign": {"agree": 2, "disagree": 0, "too_close_to_tell": 2}, "on_each_pair's_order": {"agree": 5, "disagree": 0, "too_close_to_tell": 1}, "mean_difference": -1.27, "mean_absolute_difference_as_percent_of_the_mean_size": 18.7, "mean_absolute_difference_in_changes_between_members_as_percent_of_their_mean_size": 7.0}, "r²SCAN-D4 against ωB97M-V": {"on_each_member's_sign": {"agree": 2, "disagree": 0, "too_close_to_tell": 2}, "on_each_pair's_order": {"agree": 5, "disagree": 0, "too_close_to_tell": 1}, "mean_difference": 0.125, "mean_absolute_difference_as_percent_of_the_mean_size": 5.5, "mean_absolute_difference_in_changes_between_members_as_percent_of_their_mean_size": 6.1}, "LC-ωPBE-D3(BJ) against ωB97M-V": {"on_each_member's_sign": {"agree": 2, "disagree": 0, "too_close_to_tell": 2}, "on_each_pair's_order": {"agree": 5, "disagree": 0, "too_close_to_tell": 1}, "mean_difference": -1.88, "mean_absolute_difference_as_percent_of_the_mean_size": 27.6, "mean_absolute_difference_in_changes_between_members_as_percent_of_their_mean_size": 5.6}, "CCSD(T) against ωB97M-V": {"on_each_member's_sign": {"agree": 2, "disagree": 0, "too_close_to_tell": 2}, "on_each_pair's_order": {"agree": 5, "disagree": 0, "too_close_to_tell": 1}, "mean_difference": -1.05, "mean_absolute_difference_as_percent_of_the_mean_size": 15.4, "mean_absolute_difference_in_changes_between_members_as_percent_of_their_mean_size": 3.4}, "ωB97M-V in C-PCM against ωB97M-V": {"on_each_member's_sign": {"agree": 2, "disagree": 0, "too_close_to_tell": 2}, "on_each_pair's_order": {"agree": 5, "disagree": 0, "too_close_to_tell": 1}, "mean_difference": -1.82, "mean_absolute_difference_as_percent_of_the_mean_size": 26.8, "mean_absolute_difference_in_changes_between_members_as_percent_of_their_mean_size": 0.4}}}]}